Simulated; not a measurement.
{"formula": "BaV8O21", "space_group": "P-1", "property": "point defect", "of": {"defect": "C on O's site", "site": ["O", "2i", 0.321, 0.6861, 0.7428]}, "method": {"name": "HSE06 supercell at one k-point, with the atoms held where r²SCAN left them after a search in PBEsol, and corrected for its size", "program": "VASP 6.6.1, with our DFT code for the band gap and the permittivities, and pydefect 0.10.1 for the correction"}, "notes": ["Charges from +4 to −2 were calculated, in a supercell of 120 atoms whose images lie 9.2 Å apart. There, at one mean-value k-point, away from Γ, VASP relaxed 22 defect structures with PBEsol, and then, with r²SCAN, the best at each charge that the defect held. A relaxation stops, often at its first step in the second functional, once it is predicted to gain under 4 meV more in the first or 8 meV in the second, and that gain is counted. One that runs out of steps may have up to 50 meV left. The size correction (after Kumagai and Oba) uses a static permittivity of 13 to 31 by axis. Of three sites it is on the one that is lowest at a charge of −2, by 3.63 and 4.28 eV in PBEsol. Its other charges were started only there, and on another site its levels may differ. Of the 22 sites that O has, only three were calculated.", "But for a few atoms, the crystal's cell is nearly 2 copies of a smaller one. The smaller cell's bands and phonon branches are folded into this one's zone, so a gap may be direct, or a state or mode lie at Γ, only by that folding.", "In such a compound of V, HSE06's gap may be too wide as well as too narrow, and the levels' depths err with it.", "The remaining notes are on the crystal's structure and ground state.", "The gap in r²SCAN is typically 20 to 30% too narrow, by our tests."], "caution": "Some of these results are doubtful; see the notes after them.", "structure": {"cell": {"a": 7.108, "b": 7.745, "c": 14.863, "alpha": 89.04, "beta": 89.86, "gamma": 76.87}, "sites": [["Ba", "2i", 0.2364, 0.053, 0.689], ["V", "2i", 0.0445, 0.8197, 0.9249], ["V", "2i", 0.083, 0.6637, 0.5214], ["V", "2i", 0.0712, 0.6195, 0.7293], ["V", "2i", 0.1568, 0.3772, 0.9275], ["V", "2i", 0.3426, 0.625, 0.0725], ["V", "2i", 0.4306, 0.3813, 0.269], ["V", "2i", 0.4117, 0.3397, 0.4762], ["V", "2i", 0.4553, 0.1803, 0.0753], ["O", "1a", 0, 0, 0], ["O", "1d", 0.5, 0, 0], ["O", "2i", 0.0249, 0.9098, 0.8264], ["O", "2i", 0.0319, 0.8154, 0.4455], ["O", "2i", 0.0639, 0.7698, 0.6242], ["O", "2i", 0.0959, 0.6111, 0.0335], ["O", "2i", 0.1071, 0.5716, 0.8587], ["O", "2i", 0.1423, 0.4236, 0.4667], ["O", "2i", 0.1325, 0.4251, 0.6878], ["O", "2i", 0.1727, 0.3335, 0.2611], ["O", "2i", 0.1913, 0.2344, 0.0492], ["O", "2i", 0.1931, 0.2236, 0.8555], ["O", "2i", 0.303, 0.7777, 0.1427], ["O", "2i", 0.3086, 0.765, 0.9514], ["O", "2i", 0.321, 0.6861, 0.7428], ["O", "2i", 0.3526, 0.5862, 0.523], ["O", "2i", 0.3907, 0.5706, 0.3123], ["O", "2i", 0.3927, 0.4274, 0.1408], ["O", "2i", 0.4026, 0.3872, 0.9652], ["O", "2i", 0.4324, 0.191, 0.5536], ["O", "2i", 0.4489, 0.2289, 0.3752], ["O", "2i", 0.4837, 0.0892, 0.1734]], "relaxed_in": "r²SCAN", "starting_structure": "a calculated one from the Materials Project"}, "values": {"host_band_gap_eV": 2.41, "stable_charges": null, "transition_levels": [{"charges": "+4/+3", "above_valence_band_eV": 1.64, "below_conduction_band_eV": 0.78}, {"charges": "+3/+2", "above_valence_band_eV": null, "below_conduction_band_eV": null}, {"charges": "+2/+1", "above_valence_band_eV": null, "below_conduction_band_eV": null}, {"charges": "+1/0", "above_valence_band_eV": null, "below_conduction_band_eV": null}]}, "ground_state": {"method": "r²SCAN", "program": "our DFT code", "energy_above_hull_meV_per_atom": 9, "magnetic_order": "none"}, "notes_on_the_results": {"notes": ["VASP then ran HSE06 on two of the defect's structures and on the perfect cell, with the atoms held. Those are the states that were stable in r²SCAN or might become so, and the hybrid hasn't tested any other charge. The valence-band top is the perfect cell's highest level, moved by r²SCAN's step from its k-point to the true top, and the gap of 2.4 eV is HSE06's by our DFT code.", "As the Fermi level rises through the gap, the defect's charge seems to go from +4 to +3, then +2, then +1, then 0. (+4/+3) lies 1.64 eV above the valence-band top and 0.78 eV below the conduction-band bottom. (+3/+2) isn't settled: at a charge of +2, a further electron may well be held like the one before it, but this method can't show by how much. (+2/+1) isn't settled: at a charge of +2, a further electron may well be held like the one before it, but this method can't show by how much. (+1/0) isn't settled: at a charge of +1, a further electron may well be held like the one before it, but this method can't show by how much. It isn't known whether the defect can turn negative.", "Counting from the valence-band top, the study from r²SCAN's energies, in the same gap, has (+4/+3) not settled; (+3/+2) not settled; (+2/+1) not settled; (+1/0) not settled. Not all of that study's levels are settled.", "At a charge of +3, with one unpaired electron and 67% of the atoms' spin on one V, it has 2 O at 1.31 Å, where O had 2 V at 1.73 to 1.97 Å (of which 2 V are now 2.13 to 2.92 Å away), and lies 1.2 Å off the site, and one O atom has moved 1.2 Å towards the defect's site. At a charge of +4, it has 2 O at 1.30 Å, where O had 2 V at 1.73 to 1.97 Å (of which 2 V are now 2.13 to 2.92 Å away), and lies 1.2 Å off the site, and one O atom has moved 1.2 Å towards the defect's site.", "At a charge of +3, HSE06 leaves a force of 3.3 eV/Å, net of any in the perfect cell, on an atom, so that state might gain up to some tenths of an eV by relaxing.", "No charge more positive than +4 was calculated, though it may reach one, so a level may be missing. Only the nearest neighbours are listed, so longer bonds may be left out."], "on_the_method": {"known_error": "Only two deep acceptors' levels were checked, which were 0.06 and 0.13 eV deeper than measured."}}, "run_times": {"this_property": ["Our DFT code, r²SCAN single point (60 atoms, 18 k-points): 47 s on 4 vCPUs (Intel Xeon 6975P-C).", "Our DFT code, HSE06 single point (60 atoms, 12 k-points): 5.7 min on 32 vCPUs (Intel Xeon).", "Our DFT code, r²SCAN single point with band energies (60 atoms, 24 k-points, bands at 4 k-points): 18 s on 16 vCPUs (AMD EPYC).", "Our DFT code, r²SCAN DFPT Γ-point phonons, permittivity and Born charges with their ground state (60 atoms, 32 k-points, further k-points of its own for the field's response): 32 min on 16 vCPUs (AMD EPYC).", "pydefect, finite-size charge corrections, 23 runs: 2 to 5 s each on 4 vCPUs, summing to 64 s.", "Its runs, timed or not, include those on the perfect crystal, and the semilocal search for the defect's structures."]}}